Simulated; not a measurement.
{"formula": "Rb2CaThSe4", "space_group": "P2/m", "property": "band gap under pressure", "method": {"name": "r²SCAN+rVV10, from cells of slightly less and more volume with the shape and atoms relaxed, at 0 K", "program": "dft", "known_error": "In our tests of r²SCAN on nine mostly stiff crystals without moments, the gap's dE/d ln V was on average 1.0 eV from the measured one and its dE/dP 7 meV per GPa, though a soft crystal's error per GPa can be many times that."}, "notes": ["The slopes leave out spin–orbit coupling, which can change them.", "The remaining notes are on the crystal's structure and ground state.", "The gap in r²SCAN+rVV10 is typically 20 to 30% too narrow, by our tests."], "values": {"gap_slope_with_pressure_meV_per_GPa": -35.4, "gap_slope_with_log_volume_eV": 1.3, "least_direct_gap_slope_with_log_volume_eV": 1.67, "hydrostatic_bulk_modulus_GPa": 36.6}, "structure": {"cell": {"a": 7.443, "b": 4.361, "c": 8.273, "beta": 107.65}, "sites": [["Rb", "1a", 0, 0, 0], ["Rb", "1e", 0.5, 0.5, 0], ["Ca", "1f", 0, 0.5, 0.5], ["Th", "1g", 0.5, 0, 0.5], ["Se", "2m", 0.2425, 0, 0.6996], ["Se", "2n", 0.2722, 0.5, 0.2979]], "relaxed_in": "r²SCAN+rVV10", "starting_structure": "a calculated one from the Alexandria database"}, "ground_state": {"method": "r²SCAN+rVV10", "program": "dft", "energy_above_hull_meV_per_atom": 3, "band_gap_eV": 2.35, "band_gap_with_spin_orbit_eV": 2.27, "magnetic_order": "none"}, "notes_on_the_results": {"notes": ["With 2% less and more volume (steps of 0.02 in ln V), and the shape and atoms relaxed, the pressure changes by +0.76 and −0.70 GPa, which is a bulk modulus of 36.6 GPa. Each 1% of volume changes a by 0.35%, b by 0.29% and c by 0.35%, and the angles too.", "The r²SCAN+rVV10 gap changes by −27 meV when squeezed and by +25 meV when stretched, so dE/d ln V is 1.30 eV and dE/dP is −35.4 meV per GPa.", "The least direct gap changes by −35 meV when squeezed and by +32 meV when stretched, so its dE/d ln V is 1.67 eV and its dE/dP is −45.6 meV per GPa."]}, "run_times": {"this_property": ["r²SCAN+rVV10 relaxation in a fixed cell, 7 runs (8 atoms, 144 k-points): from 11 s (1 step) to 26 s (4 steps) on 16 vCPUs (Intel Xeon), summing to 2.1 min.", "r²SCAN+rVV10 single point with band energies, 3 runs (8 atoms, 36 k-points): from 21 s (bands at 46 k-points) to 26 s (bands at 61 k-points) on 4 vCPUs (Intel Xeon), summing to 68 s.", "Together these used 38 vCPU-minutes."]}}